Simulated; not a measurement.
{"formula": "Sr2Nb2O7", "space_group": "Cmc2_1", "property": "Raman spectrum", "method": {"name": "harmonic modes at Γ, from force constants, Born charges and Raman tensors by perturbation theory in r²SCAN, with Placzek's formula for a powder's areas at 532 nm and 300 K, off resonance", "program": "The DFT code, with our own scripts for the modes, their symmetries and their areas", "known_error": "In our tests on 40 insulators, half of 110 measured Raman lines were met within 1.4%, and nine in ten within 7%; the line of largest area was the one that is measured strongest in 8 of 10 crystals (whose spectra we took from memory), and no efficiency was set against a measured one."}, "notes": ["Strongest means of largest area. Widths aren't calculated, and a narrow line may stand taller.", "Only a few kinds of bond are examined in naming a mode's motion, so it may also stretch others.", "Wavevectors q are in the reciprocal axes of the conventional cell.", "The remaining notes are on the crystal's structure and ground state.", "In a wide-gap oxide of Ti, V, Nb, Ta, Mo or W, the gap in r²SCAN is typically 0 to 15% below the measured edge of absorption, by our tests."], "caution": "Some of these results are doubtful; see the notes after them.", "values": {"lines_allowed_by_symmetry": 63, "strongest_line_cm-1": 56, "strongest_line_percent_of_area": 15, "strongest_line_efficiency_1e-9_per_cm_per_sr": 370, "total_efficiency_1e-9_per_cm_per_sr": 2500, "lines": [{"frequency_cm-1": 49, "symmetry": "B2", "area_percent_of_strongest": null, "kinetic_energy_and_motion": "Sr 41%, Nb 36%, O 23%"}, {"frequency_cm-1": 56, "symmetry": "A1", "area_percent_of_strongest": 59, "kinetic_energy_and_motion": "Sr 58%, O 26%, Nb 16%"}, {"frequency_cm-1": 56, "symmetry": "A2", "area_percent_of_strongest": 100, "kinetic_energy_and_motion": "Nb 80%, Sr 15%"}, {"frequency_cm-1": 66, "symmetry": "B1", "area_percent_of_strongest": 2, "kinetic_energy_and_motion": "Nb 71%, Sr 21%"}, {"frequency_cm-1": 81, "symmetry": "B2", "area_percent_of_strongest": 4, "kinetic_energy_and_motion": "Sr 76%, Nb 15%"}, {"frequency_cm-1": 84, "symmetry": "A1", "area_percent_of_strongest": 28, "kinetic_energy_and_motion": "Sr 72%"}, {"frequency_cm-1": 91, "symmetry": "A2", "area_percent_of_strongest": "<1", "kinetic_energy_and_motion": "Nb 68%, Sr 27%"}, {"frequency_cm-1": 95, "symmetry": "A1", "area_percent_of_strongest": 24, "kinetic_energy_and_motion": "Sr 81%"}, {"frequency_cm-1": 101, "symmetry": "B1", "area_percent_of_strongest": 8, "kinetic_energy_and_motion": "Sr 53%, Nb 38%"}, {"frequency_cm-1": 106, "symmetry": "B2", "area_percent_of_strongest": 3, "kinetic_energy_and_motion": "Sr 64%, Nb 21%, O 16%"}, {"frequency_cm-1": 115, "symmetry": "A2", "area_percent_of_strongest": 11, "kinetic_energy_and_motion": "Sr 59%, Nb 32%"}, {"frequency_cm-1": 129, "symmetry": "A1", "area_percent_of_strongest": 16, "kinetic_energy_and_motion": "O 45%, Nb 40%"}, {"frequency_cm-1": 130, "symmetry": "B2", "area_percent_of_strongest": 4, "kinetic_energy_and_motion": "Sr 62%, O 22%, Nb 15%"}, {"frequency_cm-1": 132, "symmetry": "A2", "area_percent_of_strongest": 16, "kinetic_energy_and_motion": "Sr 82%"}, {"frequency_cm-1": 136, "symmetry": "B1", "area_percent_of_strongest": "<1", "kinetic_energy_and_motion": "Sr 62%, Nb 29%"}, {"frequency_cm-1": 138, "symmetry": "A1", "area_percent_of_strongest": 6, "kinetic_energy_and_motion": "Sr 50%, O 28%, Nb 22%"}, {"frequency_cm-1": 149, "symmetry": "B2", "area_percent_of_strongest": "<1", "kinetic_energy_and_motion": "Sr 58%, O 25%, Nb 17%"}, {"frequency_cm-1": 157, "symmetry": "A1", "area_percent_of_strongest": 3, "kinetic_energy_and_motion": "O 60%, Sr 22%, Nb 18%"}, {"frequency_cm-1": 166, "symmetry": "A1", "area_percent_of_strongest": 25, "kinetic_energy_and_motion": "O 42%, Nb 34%, Sr 24%"}, {"frequency_cm-1": 169, "symmetry": "B1", "area_percent_of_strongest": 8, "kinetic_energy_and_motion": "O 72%, Nb 20%; stretches Nb–O"}, {"frequency_cm-1": 170, "symmetry": "B2", "area_percent_of_strongest": 4, "kinetic_energy_and_motion": "Nb 47%, O 45%"}, {"frequency_cm-1": 186, "symmetry": "B2", "area_percent_of_strongest": 1, "kinetic_energy_and_motion": "O 51%, Nb 25%, Sr 25%"}, {"frequency_cm-1": 191, "symmetry": "A1", "area_percent_of_strongest": 2, "kinetic_energy_and_motion": "O 61%, Nb 30%"}, {"frequency_cm-1": 215, "symmetry": "A2", "area_percent_of_strongest": 61, "kinetic_energy_and_motion": "O 90%"}, {"frequency_cm-1": 230, "symmetry": "A1", "area_percent_of_strongest": 6, "kinetic_energy_and_motion": "O 69%, Sr 18%"}, {"frequency_cm-1": 239, "symmetry": "B2", "area_percent_of_strongest": "<1", "kinetic_energy_and_motion": "O 88%"}, {"frequency_cm-1": 244, "symmetry": "B2", "area_percent_of_strongest": "<1", "kinetic_energy_and_motion": "O 80%"}, {"frequency_cm-1": 246, "symmetry": "B1", "area_percent_of_strongest": 8, "kinetic_energy_and_motion": "O 97%"}, {"frequency_cm-1": 259, "symmetry": "A2", "area_percent_of_strongest": "<1", "kinetic_energy_and_motion": "O 92%"}, {"frequency_cm-1": 276, "symmetry": "A1", "area_percent_of_strongest": 9, "kinetic_energy_and_motion": "O 84%"}, {"frequency_cm-1": 289, "symmetry": "B2", "area_percent_of_strongest": 4, "kinetic_energy_and_motion": "O 87%"}, {"frequency_cm-1": 293, "symmetry": "B1", "area_percent_of_strongest": 7, "kinetic_energy_and_motion": "O 87%"}, {"frequency_cm-1": 293, "symmetry": "A1", "area_percent_of_strongest": 29, "kinetic_energy_and_motion": "O 77%, Nb 21%"}, {"frequency_cm-1": 304, "symmetry": "B2", "area_percent_of_strongest": 4, "kinetic_energy_and_motion": "O 71%, Nb 23%"}, {"frequency_cm-1": 308, "symmetry": "A2", "area_percent_of_strongest": "<1", "kinetic_energy_and_motion": "O 99%"}, {"frequency_cm-1": 318, "symmetry": "A2", "area_percent_of_strongest": 9, "kinetic_energy_and_motion": "O 96%"}, {"frequency_cm-1": 318, "symmetry": "A1", "area_percent_of_strongest": 2, "kinetic_energy_and_motion": "O 80%, Nb 18%"}, {"frequency_cm-1": 328, "symmetry": "B1", "area_percent_of_strongest": 16, "kinetic_energy_and_motion": "O 98%"}, {"frequency_cm-1": 334, "symmetry": "A1", "area_percent_of_strongest": 14, "kinetic_energy_and_motion": "O 90%"}, {"frequency_cm-1": 362, "symmetry": "B2", "area_percent_of_strongest": 2, "kinetic_energy_and_motion": "O 71%, Nb 27%"}, {"frequency_cm-1": 363, "symmetry": "A2", "area_percent_of_strongest": 2, "kinetic_energy_and_motion": "O 98%"}, {"frequency_cm-1": 368, "symmetry": "B1", "area_percent_of_strongest": 1, "kinetic_energy_and_motion": "O 98%"}, {"frequency_cm-1": 368, "symmetry": "B2", "area_percent_of_strongest": 1, "kinetic_energy_and_motion": "O 90%"}, {"frequency_cm-1": 376, "symmetry": "A1", "area_percent_of_strongest": 5, "kinetic_energy_and_motion": "O 68%, Nb 30%"}, {"frequency_cm-1": 396, "symmetry": "B2", "area_percent_of_strongest": "<1", "kinetic_energy_and_motion": "O 61%, Nb 36%"}, {"frequency_cm-1": 414, "symmetry": "A1", "area_percent_of_strongest": 3, "kinetic_energy_and_motion": "O 93%"}, {"frequency_cm-1": 427, "symmetry": "B2", "area_percent_of_strongest": 3, "kinetic_energy_and_motion": "O 92%"}, {"frequency_cm-1": 446, "symmetry": "A1", "area_percent_of_strongest": 2, "kinetic_energy_and_motion": "O 81%, Nb 19%"}, {"frequency_cm-1": 463, "symmetry": "B2", "area_percent_of_strongest": "<1", "kinetic_energy_and_motion": "O 91%"}, {"frequency_cm-1": 499, "symmetry": "A2", "area_percent_of_strongest": "<1", "kinetic_energy_and_motion": "O 100%; stretches Nb–O"}, {"frequency_cm-1": 503, "symmetry": "B1", "area_percent_of_strongest": 3, "kinetic_energy_and_motion": "O 100%; stretches Nb–O"}, {"frequency_cm-1": 529, "symmetry": "A2", "area_percent_of_strongest": 10, "kinetic_energy_and_motion": "O 100%; stretches Nb–O"}, {"frequency_cm-1": 549, "symmetry": "B2", "area_percent_of_strongest": 1, "kinetic_energy_and_motion": "O 93%; stretches Nb–O"}, {"frequency_cm-1": 555, "symmetry": "B1", "area_percent_of_strongest": 5, "kinetic_energy_and_motion": "O 100%; stretches Nb–O"}, {"frequency_cm-1": 583, "symmetry": "A1", "area_percent_of_strongest": 27, "kinetic_energy_and_motion": "O 94%; stretches Nb–O"}, {"frequency_cm-1": 611, "symmetry": "A1", "area_percent_of_strongest": 22, "kinetic_energy_and_motion": "O 90%; stretches Nb–O"}, {"frequency_cm-1": 673, "symmetry": "A1", "area_percent_of_strongest": 4, "kinetic_energy_and_motion": "O 86%; stretches Nb–O"}, {"frequency_cm-1": 677, "symmetry": "B2", "area_percent_of_strongest": 9, "kinetic_energy_and_motion": "O 89%; stretches Nb–O"}, {"frequency_cm-1": 714, "symmetry": "B2", "area_percent_of_strongest": 3, "kinetic_energy_and_motion": "O 85%; stretches Nb–O"}, {"frequency_cm-1": 801, "symmetry": "B2", "area_percent_of_strongest": 3, "kinetic_energy_and_motion": "O 94%; stretches Nb–O"}, {"frequency_cm-1": 845, "symmetry": "A1", "area_percent_of_strongest": 62, "kinetic_energy_and_motion": "O 87%; stretches Nb–O"}, {"frequency_cm-1": 856, "symmetry": "A1", "area_percent_of_strongest": 3, "kinetic_energy_and_motion": "O 92%; stretches Nb–O"}, {"frequency_cm-1": 859, "symmetry": "B2", "area_percent_of_strongest": 9, "kinetic_energy_and_motion": "O 93%; stretches Nb–O"}], "optical_modes_by_where_symmetry_allows_them": {"Raman": "11A2", "Raman and infrared": "21A1 + 10B1 + 21B2"}, "mean_electronic_permittivity": 4.36}, "structure": {"cell": {"a": 3.961, "b": 26.878, "c": 5.736}, "sites": [["Sr", "4a", 0, 0.0515, 0], ["Sr", "4a", 0, 0.2078, 0.4339], ["Nb", "4a", 0, 0.3383, 0.4677], ["Nb", "4a", 0, 0.4418, 0.9989], ["O", "4a", 0, 0.0486, 0.5266], ["O", "4a", 0, 0.1508, 0.0029], ["O", "4a", 0, 0.2855, 0.6798], ["O", "4a", 0, 0.3001, 0.2057], ["O", "4a", 0, 0.3895, 0.7949], ["O", "4a", 0, 0.4073, 0.3028], ["O", "4a", 0, 0.4923, 0.7522]], "relaxed_in": "r²SCAN", "starting_structure": "a measured one from the Crystallography Open Database"}, "ground_state": {"method": "r²SCAN", "program": "dft", "energy_above_hull_meV_per_atom": 0, "magnetic_order": "none"}, "notes_on_the_results": {"notes": ["Its lines under 50 cm⁻¹ aren't counted among the strongest, in the shares or in the efficiencies. They lie close to the laser's own line, and their areas go nearly as the inverse square of an unsure frequency. As calculated, and in percent of the strongest line above 50 cm⁻¹, the area is 23 at 49 cm⁻¹.", "A spectrum might not resolve the strongest and the line at 56.3 cm⁻¹. As one line, they would have an efficiency of 580 × 10⁻⁹ per cm and steradian, but only vibrations that symmetry makes equal count as one line here.", "In the vibration at 56 cm⁻¹, with the largest move of an atom taken as 0.1 Å, the first-order changes of length include −0.07 to +0.07 Å for Nb–O (1.82 to 2.08 Å long, and changing most at 2.01) and −0.02 to +0.02 Å for Sr–O (2.47 to 2.91 Å long, and changing most at 2.91).", "Polar modes are given at their transverse frequencies, with only the Raman area that is scattered within about 15 cm⁻¹ of those. Their longitudinal and oblique waves scatter at other frequencies, up to 867 cm⁻¹, and are left out of the lines, the total and the shares.", "Its harmonic spectrum, by frozen waves, has a mode of 53i cm⁻¹ at q = (1/2, 1/2, 0), so the crystal may distort at 0 K, and all of this is for the undistorted structure."]}, "run_times": {"this_property": ["r²SCAN DFPT Γ-point phonons, permittivity and Born charges with their ground state (22 atoms, 40 k-points, further k-points of its own for the field's response): 99 s on 16 vCPUs (Intel Xeon).", "r²SCAN DFPT Γ-point phonons with their ground state (22 atoms, 189 k-points): 2.5 min on 16 vCPUs (AMD EPYC).", "r²SCAN DFPT Raman tensors and χ⁽²⁾ with their ground state (22 atoms, 15 k-points, 300-point k-mesh for the density and further k-points of its own for the field's response): 3.3 min on 16 vCPUs (AMD EPYC).", "Together these used 2.0 vCPU-hours."]}}